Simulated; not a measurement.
{"formula": "La2(SeO3)3", "space_group": "Pnma", "property": "effective masses", "method": {"name": "r²SCAN without spin–orbit coupling or phonons, as the bare bands' conductivity masses, averaged over each edge's carriers at 300 K", "program": "The DFT code and BoltzTraP2 26.3.1", "known_error": "In our tests against HSE06 with spin–orbit coupling, r²SCAN's mean masses were 8% off for the electrons of 12 semiconductors and 13% off for the holes of nine, which were mostly too light."}, "notes": ["A carrier's mass is the harmonic mean over directions.", "The distance to the next band is the least at one k-point, among the states within 0.1 eV of the edge.", "Coordinates of k are in the reciprocal axes of the conventional cell.", "The remaining notes are on the crystal's structure and ground state.", "The gap in r²SCAN is typically 20 to 30% too narrow, by our tests."], "caution": "Some of these results are doubtful; see the notes after them.", "structure": {"cell": {"a": 8.476, "b": 14.327, "c": 7.1}, "sites": [["La", "8d", 0.1987, 0.0639, 0.1813], ["Se", "4c", 0.4572, 0.25, 0.408], ["Se", "8d", 0.0478, 0.1245, 0.68], ["O", "4c", 0.1565, 0.25, 0.0682], ["O", "8d", 0.0572, 0.6557, 0.7618], ["O", "8d", 0.0745, 0.0403, 0.8508], ["O", "8d", 0.1149, 0.575, 0.413], ["O", "8d", 0.2004, 0.0974, 0.534]], "relaxed_in": "r²SCAN", "starting_structure": "a measured one from the Crystallography Open Database"}, "values": {"electron_mass_mₑ": 2.9, "electron_masses_by_direction_mₑ": {"along b": 1.7, "along c": 2.5, "along a": 21}, "electron_density_of_states_mass_mₑ": 5.4, "effective_density_of_conduction_states_at_300_K_per_cm3": 3.1e+20, "conduction_bottom_at": "zone-boundary point k = (0, 0, 0.5)", "distance_to_the_next_conduction_band_eV": 0.0, "hole_mass_mₑ": 2.7, "hole_masses_by_direction_mₑ": {"along b": 1.2, "along a": 5.6, "along c": 9.6}, "hole_density_of_states_mass_mₑ": 3.4, "effective_density_of_valence_states_at_300_K_per_cm3": 1.6e+20, "valence_top_at": "Γ", "distance_to_the_next_valence_band_eV": 0.0}, "ground_state": {"method": "r²SCAN", "program": "dft", "energy_above_hull_meV_per_atom": 0, "magnetic_order": "none"}, "notes_on_the_results": {"notes": ["Two bands meet at the conduction bottom.", "HSE06 puts the conduction bottom near k = (0.04, 0, 0.39), so the electrons' masses may differ from these.", "The remaining notes are on the crystal's structure and ground state.", "Learned potentials relaxed some other structures of this formula and put them higher, and DFT didn't calculate them, so one may still be lower."]}, "run_times": {"this_property": ["r²SCAN single point with band energies, 6 runs (56 atoms, 12 k-points): from 30 s (bands at 20 k-points) to 3.5 min (bands at 320 k-points) on 16 vCPUs (AMD EPYC), summing to 16 min.", "BoltzTraP2, band interpolation and Boltzmann transport (56 atoms, 14 bands, 530 irreducible k-points): 15 s on 4 vCPUs (Intel Xeon).", "Together these used 4.2 vCPU-hours."]}}